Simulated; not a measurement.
{"material": "amorphous Sb₂₆Ge₈S₆₆", "nominal_atomic_percent": {"Ge": 8.0, "S": 66.0, "Sb": 26.0}, "how_its_cells_were_made": "A learned potential (a NEP) cooled 6 melts of about 100 atoms (starting temperature 1200 K) at 0.7 K/ps, under 0.3 GPa, and another, PET-MAD, annealed them. VASP, in r²SCAN+rVV10 without spin, then relaxed each glass's atoms and volume at 0 K. The melts were cooled under a load, which was chosen to bring six trial glasses near their measured densities. So fast a quench leaves more disorder than a real glass has, and the composition may really crystallise or unmix.", "cell": "Number 5 of 6. One cell's values scatter about the glass's.", "atoms_in_the_cell": {"Ge": 8, "S": 66, "Sb": 26}, "structure": {"method": "A learned potential's quench, last relaxed in r²SCAN+rVV10 by our DFT code.", "cubic_cell_side_angstrom": 13.901, "positions_angstrom": {"Ge": [[8.56, 8.34, 11.07], [11.46, 0.4, 0.7], [11.46, 7.56, 2.09], [0.3, 11.82, 9.07], [1.61, 6.03, 6.2], [2.45, 3.43, 12.79], [4.49, 8.74, 9.65], [13.04, 3.66, 6.15]], "S": [[3.0, 1.46, 9.08], [2.86, 1.29, 13.08], [10.93, 9.59, 2.84], [4.74, 3.85, 3.79], [9.78, 3.32, 9.33], [11.12, 4.39, 2.79], [9.7, 1.58, 13.78], [2.13, 12.01, 10.35], [1.35, 9.81, 2.53], [0.44, 3.57, 11.8], [13.31, 1.61, 0.85], [3.23, 4.94, 7.33], [6.3, 3.5, 0.55], [8.38, 12.12, 13.52], [0.57, 10.7, 7.19], [10.49, 13.46, 2.49], [2.54, 4.43, 0.88], [12.86, 10.92, 10.54], [4.62, 13.27, 2.15], [11.11, 4.76, 6.22], [5.97, 3.66, 8.71], [13.41, 13.78, 8.39], [8.45, 2.59, 10.69], [10.13, 9.83, 11.51], [7.82, 11.55, 2.83], [4.91, 12.01, 0.62], [5.38, 6.72, 9.52], [2.64, 8.1, 10.75], [7.72, 13.28, 11.98], [6.46, 7.51, 6.05], [0.15, 6.95, 7.58], [7.79, 3.76, 6.06], [13.3, 6.74, 2.9], [9.89, 6.13, 2.87], [12.54, 1.72, 5.28], [10.52, 1.85, 8.2], [11.3, 4.19, 13.04], [9.32, 6.26, 10.96], [2.6, 11.94, 4.86], [7.2, 0.57, 4.59], [11.9, 12.83, 13.03], [2.03, 1.6, 3.42], [7.96, 8.94, 9.02], [7.29, 8.56, 12.88], [11.2, 7.69, 13.77], [13.53, 12.63, 3.06], [0.73, 4.48, 4.82], [1.52, 12.43, 0.22], [3.08, 6.87, 3.41], [7.02, 0.35, 8.16], [12.78, 6.46, 10.57], [9.92, 2.87, 3.1], [4.0, 9.77, 7.75], [6.47, 6.86, 1.95], [5.35, 10.48, 10.79], [7.27, 11.13, 6.38], [0.04, 3.35, 8.24], [10.04, 8.34, 6.25], [9.46, 12.24, 9.18], [2.4, 7.78, 5.12], [0.39, 9.12, 13.05], [3.87, 4.39, 11.39], [11.31, 11.71, 5.7], [4.99, 10.03, 3.82], [4.02, 8.48, 0.34], [4.0, 13.06, 5.73]], "Sb": [[9.83, 0.58, 11.47], [6.08, 2.07, 6.63], [13.26, 5.63, 12.84], [6.86, 4.46, 2.68], [4.04, 2.6, 1.8], [0.37, 0.4, 12.81], [13.59, 12.8, 6.08], [8.85, 13.12, 6.95], [11.97, 9.41, 5.11], [7.44, 6.67, 8.17], [9.54, 5.83, 13.4], [1.94, 13.26, 2.78], [4.89, 2.37, 10.41], [10.0, 2.62, 5.72], [8.24, 13.78, 1.46], [10.89, 10.22, 9.21], [1.49, 7.56, 1.57], [6.07, 9.97, 1.65], [8.05, 9.0, 4.99], [6.08, 12.29, 4.42], [0.88, 5.6, 9.51], [2.62, 9.89, 12.45], [13.57, 10.85, 1.03], [5.67, 6.69, 13.56], [2.26, 2.67, 7.11], [4.28, 11.85, 9.0]]}}, "density": {"method": "The volume that VASP's r²SCAN+rVV10 gave after the learned potential's quench.", "known_error": "It was about 4% under the measured density in 32 chalcogenide glasses and films.", "g_per_cm3": 3.62}, "thermal_conductivity": {"method": "Calculated by the harmonic theory of Allen and Feldman, in r²SCAN+rVV10 without spin, by our plane-wave PAW DFT code. That relaxed the cell's atoms again at its volume, to 0.003 eV/Å, and found its force constants by perturbation theory, at 300 eV and Γ. They were interpolated to 4×4×4 wavevectors. The long-ranged forces of the Born charges are left out in this cell, where the filled and empty levels at that k-point, which may be a defect's, lie within 0.5 eV, and the levels there are smeared by 0.05 eV. A mode's diffusivity sums its couplings to the others by the heat flux, and we gave that sum's delta function a Gaussian's standard deviation of 0.53 meV, which is four spacings of the lower half of the modes. The modes have Bose–Einstein statistics, and the structure is frozen at every temperature. Anharmonicity, the long free paths of sound waves, any electrons' heat and a film's interfaces are left out.", "known_error": "It usually reads low, and it failed its check on changes. For about 35 chalcogenide glasses and films at room temperature, it gave a median of about 0.75 of the measured value, and 0.6 to 1.15 for eight in ten. Most bulk selenides read about 0.7, as did Ge₂Sb₂Te₅, the best-measured film, while one laboratory's films and two Te-rich glasses mostly read high. It followed the changes among bulk Ge–Ga–Se glasses, but among like tellurides it did worse than assuming none. Other temperatures are unchecked, and many such glasses soften or crystallise below 600 K.", "at_300_k_w_per_m_k": 0.183, "along_x_y_and_z_at_300_k_w_per_m_k": [0.194, 0.153, 0.201], "by_temperature_w_per_m_k": {"100 K": 0.155, "150 K": 0.169, "200 K": 0.177, "250 K": 0.181, "300 K": 0.183, "400 K": 0.185, "500 K": 0.186, "600 K": 0.187}}, "run_times": ["r²SCAN+rVV10 relaxation, perturbation theory and Allen–Feldman sums in our DFT code (100 atoms): 552 s on 16 vCPUs (AMD EPYC)."]}